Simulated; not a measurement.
{"formula": "Cs3BP2", "space_group": "C2/c", "property": "band gap under pressure", "method": {"name": "r²SCAN+rVV10, from cells of slightly less and more volume with the shape and atoms relaxed, at 0 K", "program": "dft", "known_error": "In our tests of r²SCAN on nine mostly stiff crystals without moments, the gap's dE/d ln V was on average 1.0 eV from the measured one and its dE/dP 7 meV per GPa, though a soft crystal's error per GPa can be many times that."}, "notes": ["The remaining notes are on the crystal's structure and ground state.", "The gap in r²SCAN+rVV10 is typically 20 to 30% too narrow, by our tests."], "caution": "Some of these results are doubtful; see the notes after them.", "values": {"gap_slope_with_pressure_meV_per_GPa": 32.6, "gap_slope_with_log_volume_eV": -0.57, "least_direct_gap_slope_with_log_volume_eV": -0.48, "hydrostatic_bulk_modulus_GPa": 17.6}, "structure": {"cell": {"a": 9.76, "b": 9.581, "c": 9.824, "beta": 109.77}, "sites": [["Cs", "4e", 0, 0.1593, 0.25], ["Cs", "8f", 0.2032, 0.4495, 0.9823], ["B", "4e", 0, 0.788, 0.25], ["P", "8f", 0.1188, 0.2142, 0.6481]], "relaxed_in": "r²SCAN+rVV10", "starting_structure": "a measured one from the Crystallography Open Database"}, "ground_state": {"method": "r²SCAN+rVV10", "program": "dft", "energy_above_hull_meV_per_atom": 0, "band_gap_eV": 2.06, "magnetic_order": "none"}, "notes_on_the_results": {"notes": ["With 2% less and more volume (steps of 0.02 in ln V), and the shape and atoms relaxed, the pressure changes by +0.37 and −0.34 GPa, which is a bulk modulus of 17.6 GPa. Each 1% of volume changes a by 0.30%, b by 0.41% and c by 0.30%, and the angles too.", "The r²SCAN+rVV10 gap changes by +11 meV when squeezed and by −12 meV when stretched, so dE/d ln V is −0.57 eV and dE/dP is 32.6 meV per GPa.", "The least direct gap changes by +9 meV when squeezed and by −10 meV when stretched, so its dE/d ln V is −0.48 eV and its dE/dP is 27.2 meV per GPa.", "A slope of under 1 eV in the volume is within the method's error, so even its sign is unsure."]}, "run_times": {"this_property": ["r²SCAN+rVV10 relaxation in a fixed cell, 7 runs (12 atoms, 96 k-points): from 8 s (1 step) to 16 s (3 steps) on 16 vCPUs (AMD EPYC), summing to 79 s.", "r²SCAN+rVV10 single point with band energies, 3 runs (12 atoms, 24 k-points): from 8 s (bands at 54 k-points) to 11 s (bands at 55 k-points) on 16 vCPUs (AMD EPYC), summing to 28 s.", "Together these used 29 vCPU-minutes."]}}